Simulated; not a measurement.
{"formula": "CsMgScI6", "space_group": "P312", "property": "refractive index and optical absorption", "method": {"name": "r²SCAN with spin–orbit coupling, by independent particles, with the shift that would give HSE06's gap without the coupling, and without excitons, local fields or phonons", "program": "dft", "known_error": "In our tests it missed 15 measured gaps of compounds of Tl, Pb or Bi by 0.4 eV on average, mostly too low, and eight refractive indices were 4% too high."}, "notes": ["Each transition is smeared by 0.1 eV, which limits how well an onset is placed.", "The onsets share the error of HSE06's gap. In our tests on 150 semiconductors to which it gave 1 to 4 eV, HSE06 missed the measured gap by 0.3 eV on average, and was up to about 1 eV too narrow in ionic ones.", "The remaining notes are on the crystal's structure and ground state.", "The gap of a halide in r²SCAN+rVV10 is typically 25 to 35% too narrow, by our tests.", "With spin–orbit coupling a gap in r²SCAN+rVV10 is usually too narrow, so it needn't be nearer the real one than the gap without."], "structure": {"cell": {"a": 7.42, "c": 8.654}, "sites": [["Cs", "1a", 0, 0, 0], ["Mg", "1d", "1/3", "2/3", 0.5], ["Sc", "1f", "2/3", "1/3", 0.5], ["I", "6l", 0.3633, 0.0025, 0.3075]], "relaxed_in": "r²SCAN+rVV10", "starting_structure": "a calculated one from the Alexandria database"}, "values": {"refractive_index_at_long_wavelengths": 1.91, "electronic_permittivity": 3.65, "refractive_index_at_589_nm": 1.99, "refractive_index_at_589_nm_by_polarisation": {"across c": 2.01, "along c": 1.96}, "birefringence_at_long_wavelengths": 0.034, "birefringence_at_589_nm": 0.052, "abbe_number": 13, "onset_of_direct_absorption_at_1_per_μm_eV": 3.25, "onset_above_band_gap_eV": 0.07, "onset_of_direct_absorption_at_10_per_μm_eV": 3.5, "direct_absorption_at_589_nm_per_μm": 0, "efficiency_of_an_ideal_solar_cell_0.5_μm_thick_by_direct_absorption_percent": 2.5}, "ground_state": {"method": "r²SCAN+rVV10", "program": "dft", "energy_above_hull_meV_per_atom": 59, "magnetic_order": "none"}, "notes_on_the_results": {"notes": ["Every transition is moved up by 0.78 eV, which without the coupling would make the least direct gap 3.52 eV, as in HSE06. The coupling narrows r²SCAN's least direct gap by 0.33 eV, to 2.41 eV, which the shift makes 3.19 eV. It narrows r²SCAN's band gap by 0.33 eV, and the same change turns the 3.52 eV in HSE06 into 3.19 eV.", "Some polarisation reaches 1 per μm at 3.22 eV, and at 3.41 eV all of them do, a spread of 0.19 eV. By axis, it is first reached at 3.22 eV across c and 3.41 eV along c.", "Up to 10 eV, the mean ε₂, smoothed by 0.1 eV, has peaks of 2.3 at 4.2 eV, 2.6 at 4.7 eV and 5.3 at 8.4 eV.", "Sunlight (AM1.5G) offers 1.1 mA/cm² above the band gap of 3.19 eV, of which a film 500 nm thick on a mirror, with no reflection at its front, absorbs 0.9. With only the radiative loss of a perfect absorber with that gap, a film's efficiency would be 2.5%.", "Without the coupling, by the same functional and shift, absorption would reach 1 per μm at 3.52 eV, which is at its band gap of 3.52 eV; the spread between polarisations would be 0.10 eV; the index at 589 nm would be 1.98; the Abbe number would be 14.6; a film's efficiency would be 1.2%."]}, "run_times": {"this_property": ["r²SCAN single point, 2 runs (9 atoms): 9 s (3×3×3 k-mesh) and 24 s (5×5×5 k-mesh) on 4 vCPUs (Intel Xeon).", "r²SCAN single point with band energies, 2 runs (9 atoms, 3×3×3 k-mesh): 17 s (bands at 7 k-points) and 33 s (bands at 38 k-points) on 4 vCPUs (Intel Xeon).", "HSE06 single point with band energies (9 atoms, 3×3×3 k-mesh, bands at 4 k-points): 80 s on 16 vCPUs (Intel Xeon).", "r²SCAN+SOC single point with band energies (9 atoms, 3×3×3 k-mesh, with a search for the band edges over many further k-points): 19 s on 16 vCPUs (Intel Xeon).", "r²SCAN+SOC single point with independent-particle optics (9 atoms, 81 k-points, 2,187-point k-mesh for the optics, 278 bands): 19 min on 16 vCPUs (Intel Xeon).", "r²SCAN single point with independent-particle optics (9 atoms, 81 k-points, 2,187-point k-mesh for the optics, 139 bands): 65 s on 16 vCPUs (AMD EPYC).", "r²SCAN single point with independent-particle optics (9 atoms, 4×4×4 k-mesh, 139 bands, k·p interpolation between the k-points): 82 s on 4 vCPUs (Intel Xeon).", "Together these used 6.1 vCPU-hours."]}}